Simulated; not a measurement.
{"formula": "Li3USn2Se6", "space_group": "C2/m", "property": "band gap", "method": {"name": "HSE06, without phonons or spin–orbit coupling", "program": "dft", "known_error": "We have no test on such magnets, and in our tests on four magnetic dioxides of actinides HSE06 missed the measured gap by 0.3 eV on average."}, "notes": ["Whether the gap is direct is judged in the zone of the magnetic cell, which is twice as large as the crystal's primitive cell and folds its bands.", "Spin–orbit coupling, which is left out, splits a partly filled f shell, and may change this gap markedly.", "The remaining notes are on the crystal's structure and ground state.", "A partly filled 5f shell has several states in r²SCAN, and a calculation can end in one that is up to 0.1 eV per atom above the lowest, with another gap and another ranking of the magnetic orders.", "The ground state's moments on uranium are the spins alone, without the orbital moments that spin–orbit coupling brings. The real moments on uranium, and their order, may be quite different, or they may vanish.", "r²SCAN puts the filled 5f levels of uranium too high and the empty ones too low, so the real gap may be much wider than r²SCAN's.", "r²SCAN can choose the wrong magnetic order, or give one to a crystal that really has none."], "caution": "The crystal's structure or ground state is in some doubt; see the notes after the results.", "values": {"band_gap_eV": 1.07, "gap_type": "indirect", "least_direct_gap_eV": 1.2, "band_gap_with_spin_orbit_eV": null}, "structure": {"cell": {"a": 7.241, "b": 12.625, "c": 6.796, "beta": 110.49}, "sites": [["Li", "2a", 0, 0, 0], ["Li", "4g", 0, 0.3431, 0], ["U", "2d", 0, 0.5, 0.5], ["Sn", "4h", 0, 0.1687, 0.5], ["Se", "4i", 0.2668, 0, 0.7455], ["Se", "8j", 0.2387, 0.3446, 0.7544]], "relaxed_in": "r²SCAN", "starting_structure": "a calculated one from the Alexandria database"}, "ground_state": {"method": "r²SCAN", "program": "dft", "energy_above_hull_meV_per_atom": 34, "band_gap_eV": 0.61, "band_gap_with_spin_orbit_eV": 0.53, "magnetic_order": "antiferromagnetic"}, "notes_on_the_results": {"notes": ["HSE06 with spin–orbit coupling isn't set up here for magnets. The change that the coupling makes in r²SCAN would leave a gap of 0.99 eV, but what it does to this partly filled shell there needn't hold in HSE06.", "The remaining notes are on the crystal's structure and ground state.", "The ground state's band edges weren't searched for again with spin–orbit coupling, so its gap with that may be too wide."]}, "run_times": {"this_property": ["HSE06 single point with band energies (24 atoms, 12 k-points, bands at 7 k-points, spin-polarised): 17 min on 16 vCPUs (Intel Xeon).", "HSE06 single point with band energies (24 atoms, 12 k-points, bands at 7 k-points, spin-polarised): 38 min on 32 vCPUs (Intel Xeon).", "PBEsol+U single point, 2 runs (24 atoms, 9 k-points, spin-polarised): 38 s to 8.1 min each on 4 vCPUs (Intel Xeon).", "PBEsol+U search for the lowest filling of the orbitals (24 atoms, 9 k-points, spin-polarised, light settings): 14 min on 4 vCPUs (Intel Xeon).", "Together these used 27 vCPU-hours."]}}